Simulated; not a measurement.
{"formula": "Y2Mo3O12", "space_group": "Pba2", "property": "point defect", "of": {"defect": "interstitial H"}, "method": {"name": "DD-RSH-CAM supercell at one k-point, with the atoms held where r²SCAN left them after a search in PBEsol, and corrected for its size", "program": "VASP 6.6.1, with our DFT code for the band gap and the permittivities, and pydefect 0.10.1 for the correction"}, "notes": ["Charges from +1 to −1 were calculated, in a supercell of 68 atoms whose images lie 10.3 Å apart. There, at one mean-value k-point, away from Γ, VASP relaxed eleven defect structures with PBEsol, and then, with r²SCAN, the best at each charge that the defect held. A relaxation stops, often at its first step in the second functional, once it is predicted to gain under 4 meV more in the first or 8 meV in the second, and that gain is counted. One that runs out of steps may have up to 50 meV left. The size correction (after Kumagai and Oba) uses a static permittivity of 8.2 to 8.4 by axis.", "VASP then ran DD-RSH-CAM on three of the defect's structures and on the perfect cell, with the atoms held. Those are the states that were stable in r²SCAN or might become so, and the hybrid hasn't tested any other charge. The valence-band top is the perfect cell's highest level, moved by r²SCAN's step from its k-point to the true top, and the gap of 7.0 eV is DD-RSH-CAM's by our DFT code. DD-RSH-CAM's share of exact exchange falls from 100% at short range to 31% at long range, which is the inverse of the crystal's electronic permittivity, and is half way between at 0.4 Å. Where a band edge is made of d levels whose shell isn't full, DD-RSH-CAM's gap can be far too wide: by 1 to 3 eV in the monoxides from MnO to NiO (Liu et al., 2020, J. Phys.: Condens. Matter 32, 015502). In our tests it is 0.7 eV too wide in TiO₂, whose shell is empty, and in LiCoO₂, whose cobalt has no moment, it is 6.5 eV where HSE06 gives 4.2.", "Only its likeliest places were calculated, so a lower one may have been missed. Only the nearest neighbours are listed, so longer bonds may be left out.", "The remaining notes are on the crystal's structure and ground state.", "A real form can lie above another if it is made at high pressure or temperature. DFT can also misrank two forms, as r²SCAN puts rutile above anatase, and hcp Co above bcc.", "In a wide-gap oxide of Ti, V, Nb, Ta, Mo or W, the gap in r²SCAN is typically 0 to 15% below the measured edge of absorption, by our tests."], "caution": "Some of these results are doubtful; see the notes after them.", "structure": {"cell": {"a": 10.319, "b": 10.353, "c": 10.601}, "sites": [["Y", "4c", 0.0067, 0.1876, 0], ["Y", "4c", 0.1878, 0.5038, 0.4744], ["Mo", "4c", 0.0026, 0.7937, 0.38], ["Mo", "4c", 0.205, 0.5119, 0.0936], ["Mo", "4c", 0.2422, 0.7563, 0.7368], ["O", "4c", 0.0065, 0.3726, 0.4284], ["O", "4c", 0.0224, 0.1951, 0.2166], ["O", "4c", 0.1188, 0.1168, 0.4566], ["O", "4c", 0.1141, 0.3854, 0.0278], ["O", "4c", 0.122, 0.8291, 0.8306], ["O", "4c", 0.1279, 0.9945, 0.0476], ["O", "4c", 0.1446, 0.1807, 0.837], ["O", "4c", 0.1546, 0.665, 0.0419], ["O", "4c", 0.1589, 0.8475, 0.4185], ["O", "4c", 0.1695, 0.6421, 0.6363], ["O", "4c", 0.1823, 0.3746, 0.6427], ["O", "4c", 0.1921, 0.5105, 0.2583]], "relaxed_in": "r²SCAN", "starting_structure": "a measured one from the Crystallography Open Database"}, "values": {"host_band_gap_eV": 7.02, "stable_charges": [1, 0, -1], "transition_levels": [{"charges": "+1/0", "above_valence_band_eV": 5.08, "below_conduction_band_eV": 1.94}, {"charges": "0/-1", "above_valence_band_eV": 6.62, "below_conduction_band_eV": 0.4}]}, "ground_state": {"method": "r²SCAN", "program": "our DFT code", "energy_above_hull_meV_per_atom": 7, "magnetic_order": "none"}, "notes_on_the_results": {"notes": ["As the Fermi level rises through the gap, the defect's charge goes from +1 to 0, then −1. (+1/0) lies 5.08 eV above the valence-band top and 1.94 eV below the conduction-band bottom. (0/−1) lies 6.62 eV above the valence-band top and 0.40 eV below the conduction-band bottom.", "Counting from the valence-band top, the study from r²SCAN's energies, in HSE06's gap of 5.0 eV, has (+1/0) at 4.15 eV; (0/−1) at 4.43 eV. That puts (+1/0) 0.89 eV and (0/−1) 0.60 eV below HSE06's conduction-band bottom.", "At a charge of +1, it has 1 O at 0.99 Å. At a charge of 0, with one unpaired electron and 81% of the atoms' spin on one Mo, it has 1 O at 0.99 Å. At a charge of −1, it has 1 Mo at 1.71 Å.", "At a charge of 0, DD-RSH-CAM leaves a force of 1.4 eV/Å, net of any in the perfect cell, on an atom, so that state might gain up to some tenths of an eV by relaxing.", "In the study in r²SCAN, the last electron at a charge of −1 is bound hardly more deeply, if at all, than one that traps itself in the perfect crystal, which gains 0.75 eV with its self-interaction avoided. So it may belong or pass to the host, and that charge may not be stable.", "The remaining notes are on the crystal's structure and ground state.", "The crystal lies 7 meV per atom above another structure of this formula, one built by analogy with a form of Sm₂Mo₃O₁₂, in space group C2/c."], "on_the_method": {"known_error": "This sort of defect wasn't checked systematically, but donors' levels deeper than 0.1 eV were 0.4 eV from measured ones on average, and anion vacancies' 0.2 eV."}}, "run_times": {"this_property": ["Our DFT code, r²SCAN DFPT permittivity and Born charges with their ground state (68 atoms, 3×3×3 k-mesh, further k-points of its own for the field's response): 4.9 min on 16 vCPUs (Intel Xeon).", "Our DFT code, RPA@r²SCAN dielectric matrix at one q-point with its ground state (68 atoms, 1 k-point, 4,724 empty bands, 100 eV screening cutoff): 15 min on 16 vCPUs (Intel Xeon).", "Our DFT code, DD-RSH-CAM single point (68 atoms, 4 k-points): 5.1 min on 32 vCPUs (AMD EPYC).", "Our DFT code, DD-RSH-CAM's screened stand-in single point with band energies (68 atoms, 4 k-points, bands at 2 k-points): 4.9 min on 32 vCPUs (AMD EPYC).", "Our DFT code, r²SCAN single point (68 atoms, 3×3×3 k-mesh): 26 s on 16 vCPUs (AMD EPYC).", "Our DFT code, HSE06 single point with band energies (68 atoms, 4 k-points, bands at 2 k-points): 5.6 min on 32 vCPUs (AMD EPYC).", "Our DFT code, r²SCAN single point with band energies (68 atoms, 3×3×3 k-mesh, bands at 4 k-points): 28 s on 16 vCPUs (AMD EPYC).", "Our DFT code, r²SCAN DFPT Γ-point phonons, permittivity and Born charges with their ground state (68 atoms, 3×3×3 k-mesh, further k-points of its own for the field's response): 20 min on 16 vCPUs (AMD EPYC).", "pydefect, finite-size charge corrections, 13 runs: 2 to 3 s each on 4 vCPUs, summing to 28 s.", "Its runs, timed or not, include those on the perfect crystal, and the semilocal search for the defect's structures."]}}